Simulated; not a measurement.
{"formula": "PdSe", "space_group": "P4_2/mbc", "property": "point defect", "of": {"defect": "As on Se's site", "site": ["Se", "16i", 0.1103, 0.823, 0.2245]}, "method": {"name": "HSE06 supercell at one k-point, with the atoms held where r²SCAN left them after a search in PBEsol, and corrected for its size", "program": "VASP 6.6.1, with our DFT code for the band gap and the permittivities, and pydefect 0.10.1 for the correction", "known_error": "Only two deep acceptors' levels were checked, which were 0.06 and 0.13 eV deeper than measured."}, "notes": ["Only the nearest neighbours are listed, so longer bonds may be left out."], "caution": "Some of these results are doubtful; see the notes after them.", "structure": {"cell": {"a": 11.688, "c": 7.057}, "sites": [["Pd", "8g", 0.1128, 0.6128, 0.25], ["Pd", "8h", 0.0448, 0.1303, 0], ["Pd", "8h", 0.2314, 0.3578, 0], ["Se", "8g", 0.4036, 0.9036, 0.25], ["Se", "16i", 0.1103, 0.823, 0.2245]], "relaxed_in": "r²SCAN", "starting_structure": "a measured one from the Crystallography Open Database"}, "values": {"host_band_gap_eV": 0.92, "stable_charges": [1, 0, -1], "transition_levels": [{"charges": "+1/0", "above_valence_band_eV": null, "below_conduction_band_eV": null}, {"charges": "0/-1", "above_valence_band_eV": null, "below_conduction_band_eV": null}]}, "ground_state": {"method": "r²SCAN", "program": "our DFT code", "energy_above_hull_meV_per_atom": 0, "magnetic_order": "none"}, "notes_on_the_results": {"notes": ["Charges from +1 to −1 were calculated, in a supercell of 96 atoms whose images lie 13.7 Å apart. There, at one mean-value k-point, away from Γ, VASP relaxed ten defect structures with PBEsol, and then, with r²SCAN, the best at each charge that the defect held. A relaxation stops, often at its first step in the second functional, once it is predicted to gain under 4 meV more in the first or 8 meV in the second, and that gain is counted. One that runs out of steps may have up to 50 meV left. The size correction (after Kumagai and Oba) uses a static permittivity of 20 to 21 by axis, from our DFT code's perturbation theory with r²SCAN. That functional gives this crystal a direct gap of only 0.50 eV, so the permittivity is a rough one, from a coarse k-mesh that avoids the points of high symmetry. Of two sites it is on the one that is lowest at a charge of −1, by 0.03 eV in PBEsol. Its other charges were started only there, and on another site its levels may differ.", "VASP then ran HSE06 on three of the defect's structures and on the perfect cell, with the atoms held. Those are the states that were stable in r²SCAN or might become so, and the hybrid hasn't tested any other charge. The valence-band top is the perfect cell's highest level, moved by r²SCAN's step from its k-point to the true top, and the gap of 0.9 eV is HSE06's by our DFT code.", "A carrier that is widely spread in r²SCAN isn't shown to be localised in the hybrid. In so small a cell its exchange with itself and the size correction then make its level too deep, so that isn't settled.", "As the Fermi level rises through the gap, the defect's charge goes from +1 to 0, then −1. (+1/0) isn't settled, and came out 0.23 eV above the valence-band top and 0.68 eV below the conduction-band bottom. (0/−1) isn't settled, and came out 0.31 eV above the valence-band top and 0.61 eV below the conduction-band bottom.", "Counting from the valence-band top, the study from r²SCAN's energies, in the same gap, has (+1/−1) at 0.53 eV.", "At a charge of −1, it has 4 Pd at 2.45 Å, where Se had 4 Pd at 2.46 to 2.49 Å. At a charge of 0, with one unpaired electron and 56% of the atoms' spin on two Pd, one As and two Se, it has 4 Pd at 2.42 to 2.47 Å, where Se had 4 Pd at 2.46 to 2.49 Å. At a charge of +1, it has 4 Pd at 2.40 to 2.50 Å, where Se had 4 Pd at 2.46 to 2.49 Å.", "Another form of this crystal is 1 meV per atom lower, so this one may be unstable to a distortion that this supercell can't hold.", "The remaining notes are on the crystal's structure and ground state.", "In r²SCAN, a gap as narrow as this crystal's is often half the real one, or less."]}, "run_times": {"this_property": ["Our DFT code, r²SCAN single point (48 atoms, 12 k-points): 3.4 min on 4 vCPUs (AMD EPYC 7R43).", "Our DFT code, HSE06 single point with band energies (48 atoms, 4 k-points, bands at 6 k-points): 9.0 min on 32 vCPUs (AMD EPYC).", "Our DFT code, HSE06 single point (48 atoms, 4 k-points): 3.1 min on 32 vCPUs (AMD EPYC).", "Our DFT code, r²SCAN single point with band energies (48 atoms, 36 k-points, bands at 4 k-points): 2.7 min on 4 vCPUs (Intel Xeon Platinum 8259CL).", "Our DFT code, r²SCAN DFPT permittivity and Born charges with their ground state (48 atoms, 8 k-points): 33 min on 16 vCPUs (AMD EPYC).", "Our DFT code, r²SCAN DFPT Γ-point phonons with their ground state (48 atoms, 8 k-points): 13 min on one H100 GPU.", "pydefect, finite-size charge corrections, 11 runs: 2 to 3 s each on 4 vCPUs (AMD EPYC), summing to 25 s.", "Its runs, timed or not, include those on the perfect crystal, and the semilocal search for the defect's structures."]}}